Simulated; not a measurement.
{"formula": "BeCdGe2P4", "space_group": "I-4", "property": "point defect", "of": {"defect": "Al on Be's site"}, "method": {"name": "HSE06 supercell at one k-point, with the atoms held where r²SCAN left them after a search in PBEsol, and corrected for its size", "program": "VASP 6.6.1, with our DFT code for the band gap and the permittivities, and pydefect 0.10.1 for the correction"}, "notes": ["Charges from +1 to −1 were calculated, in a supercell of 48 atoms whose images lie 10.1 Å apart. There, at one mean-value k-point, away from Γ, VASP relaxed ten defect structures with PBEsol, and then, with r²SCAN, the best at each charge that the defect held. A relaxation stops, often at its first step in the second functional, once it is predicted to gain under 4 meV more in the first or 8 meV in the second, and that gain is counted. One that runs out of steps may have up to 50 meV left. The size correction (after Kumagai and Oba) uses a static permittivity of 12.0 to 12.4 by axis.", "Only the nearest neighbours are listed, so longer bonds may be left out.", "The remaining notes are on the crystal's structure and ground state.", "The gap in r²SCAN is typically 20 to 30% too narrow, by our tests."], "caution": "Some of these results are doubtful; see the notes after them.", "structure": {"cell": {"a": 5.444, "c": 10.735}, "sites": [["Be", "2a", 0, 0, 0], ["Cd", "2c", 0, 0.5, 0.25], ["Ge", "2b", 0, 0, 0.5], ["Ge", "2d", 0, 0.5, 0.75], ["P", "8g", 0.2247, 0.2538, 0.8854]], "relaxed_in": "r²SCAN", "starting_structure": "a calculated one from the Open Quantum Materials Database"}, "values": {"host_band_gap_eV": 1.72, "stable_charges": [1, 0], "further_charges_may_be_stable": true, "transition_levels": [{"charges": "+1/0", "above_valence_band_eV": null, "below_conduction_band_eV": null}]}, "ground_state": {"method": "r²SCAN", "program": "our DFT code", "energy_above_hull_meV_per_atom": 44, "magnetic_order": "none"}, "notes_on_the_results": {"notes": ["VASP then ran HSE06 on three of the defect's structures and on the perfect cell, with the atoms held. Those are the states that were stable in r²SCAN or might become so, and the hybrid hasn't tested any other charge. The valence-band top is the perfect cell's highest level, moved by r²SCAN's step from its k-point to the true top, and the gap of 1.7 eV is HSE06's by our DFT code.", "As the Fermi level rises through the gap, the defect's charge goes from +1 to 0. (+1/0) isn't settled: at a charge of 0, the search for a trapped electron found only one that has at most a quarter of its orbital on any one atom, and whose depth this method can't give. It isn't known whether the defect can turn negative.", "Counting from the valence-band top, the study from r²SCAN's energies, in the same gap, has (+1/0) not settled.", "At a charge of +1, it has 4 P at 2.36 Å, where Be had 4 P at 2.22 Å.", "At a charge of −1 the extra electrons spread widely from each of the search's usual starting structures that settled in PBEsol, whose conduction band lies too low. So four distorted starting structures were relaxed again at a k-point where that band lies 0.17 eV higher. None gave a settled structure with those electrons localised in the gap. A DX centre isn't ruled out.", "These further numbers aren't settled. By HSE06's own states, at +1, 0 and −1, (+1/0) lies 0.02 eV inside the conduction band. The energy of an electron in a wide orbital depends on the cell. At its one k-point, the perfect crystal's lowest empty level lies 0.47 eV above the conduction-band bottom, and the electron gains up to 0.14 eV by exchange with itself."], "on_the_method": {"known_error": "Twenty donors' levels were 0.13 eV from measured ones on average, but the eight deeper than 0.1 eV were 0.3 off and the worst 1.2."}}, "run_times": {"this_property": ["Our DFT code, r²SCAN single point (8 atoms, 75 k-points): 9 s on 4 vCPUs (Intel Xeon Platinum 8259CL).", "Our DFT code, HSE06 single point with band energies (8 atoms, 5×5×5 k-mesh, bands at 4 k-points): 77 s on 16 vCPUs (Intel Xeon).", "Our DFT code, r²SCAN single point with band energies (8 atoms, 128 k-points, bands at 4 k-points): 9 s on 4 vCPUs (Intel Xeon).", "Our DFT code, r²SCAN DFPT Γ-point phonons, permittivity and Born charges with their ground state (8 atoms, 5×5×5 k-mesh, further k-points of its own for the field's response): 23 s on 16 vCPUs (AMD EPYC).", "pydefect, finite-size charge corrections, 15 runs: 2 s each on 4 vCPUs (AMD EPYC), summing to 30 s.", "Its runs, timed or not, include those on the perfect crystal, and the semilocal search for the defect's structures."]}}